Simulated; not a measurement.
{"formula": "ZrAsO4", "space_group": "Cm", "property": "phonon spectrum", "method": {"name": "harmonic phonons by finite displacements in r²SCAN", "program": "The DFT code for the forces and phonopy 4.13 for the dynamical matrices, with our own scripts for the force constants, their interpolation and the sums", "known_error": "In our tests of r²SCAN on insulators without moments, the highest optical frequency at Γ, without any longitudinal shift, was typically 1.3% from the measured one (91 crystals) and the entropy at 298 K 1.2% (62), with nine in ten within about 6 and 4%, but one soft polar mode was 30% too low. Those tests had phonopy's usual interpolation, and not this one, which hasn't been tested against measurement. It's least sure for the softest sound waves, which it can make too stiff or too soft, and so for the displacements, above all in layers, chains or molecules."}, "notes": ["The force constants are from frozen waves at 6 distinct wavevectors, on a superlattice that is at least 10 Å across. One further wave was calculated apart, and the interpolation doesn't use it.", "The LO–TO splitting is from Born charges and ε∞ found by perturbation theory with r²SCAN.", "The optical frequencies at Γ are without the shift of the longitudinal modes.", "The sums over the modes are given whether or not the crystal survives to each temperature, and leave out anharmonicity and thermal expansion.", "An instability between the calculated wavevectors could be missed, as could a weak one to a uniform strain.", "The Debye temperature is that of a Debye spectrum with the same mean frequency, and can lie far from the usual one, which rests on the sound waves.", "Wavevectors q are in the reciprocal axes of the conventional cell.", "The remaining notes are on the crystal's structure and ground state.", "The gap in r²SCAN is typically 20 to 30% too narrow, by our tests."], "values": {"has_imaginary_modes": false, "highest_frequency_cm-1": 990, "optical_frequencies_at_gamma_cm-1": [53, 111, 140, 150, 151, 158, 183, 206, 208, 222, 247, 248, 276, 278, 302, 307, 326, 342, 364, 373, 399, 428, 451, 462, 540, 590, 701, 712, 778, 847, 873, 912, 926], "highest_longitudinal_frequency_at_gamma_cm-1": 990, "frequencies_at_zone_boundary_cm-1": {"q = (0, 0, 1/2)": [32, 44, 69, 91, 108, 120, 140, 145, 159, 189, 200, 210, 240, 249, 261, 273, 281, 304, 312, 350, 354, 368, 376, 399, 434, 447, 472, 557, 591, 700, 767, 778, 851, 878, 927, 952], "q = (1/2, 1/2, 1/2)": [54, 84, 102, 109, 130, 155, 168, 171, 178, 194, 198, 223, 230, 245, 248, 267, 281, 283, 306, 332, 338, 371, 393, 408, 429, 445, 468, 568, 639, 666, 764, 814, 860, 884, 926, 937], "q = (1, 0, 0)": [55, 62, 91, 127, 128, 144, 158, 173, 180, 197, 210, 221, 229, 236, 239, 263, 282, 298, 302, 314, 329, 351, 367, 411, 445, 454, 487, 544, 591, 688, 781, 792, 854, 891, 905, 978], "q = (1/2, 1/2, 0)": [81, 87, 105, 111, 119, 148, 158, 159, 167, 191, 197, 205, 236, 241, 245, 258, 276, 293, 299, 331, 346, 356, 403, 410, 434, 447, 473, 557, 638, 668, 784, 822, 859, 898, 910, 945], "q = (1, 0, 1/2)": [91, 105, 108, 119, 129, 140, 155, 161, 170, 202, 212, 219, 235, 241, 248, 264, 277, 299, 311, 313, 324, 363, 379, 414, 434, 449, 480, 558, 592, 691, 772, 780, 860, 902, 912, 966]}, "dispersion_cm-1": {"(ζ, 0, 0)": {"ζ = 0": [0, 0, 0, 53, 111, 142, 150, 151, 159, 183, 206, 208, 222, 248, 270, 276, 278, 303, 307, 342, 352, 367, 373, 399, 437, 451, 468, 567, 590, 703, 778, 822, 869, 896, 917, 989], "ζ = 1/2*": [39, 51, 97, 112, 123, 124, 144, 162, 164, 186, 190, 216, 228, 245, 250, 272, 278, 297, 303, 335, 341, 368, 372, 413, 439, 452, 476, 561, 592, 691, 780, 805, 856, 893, 919, 986], "ζ = 1": [55, 62, 91, 127, 128, 144, 158, 173, 180, 197, 210, 221, 229, 236, 239, 263, 282, 298, 302, 314, 329, 351, 367, 411, 445, 454, 487, 544, 591, 688, 781, 792, 854, 891, 905, 978]}, "(0, ζ, 0)": {"ζ = 0": [0, 0, 0, 54, 111, 140, 150, 151, 158, 185, 208, 222, 246, 247, 266, 276, 285, 302, 311, 326, 350, 364, 396, 399, 428, 462, 463, 540, 674, 701, 712, 847, 850, 873, 912, 926], "ζ = 1/2*": [64, 83, 101, 123, 136, 149, 152, 164, 176, 190, 197, 215, 226, 235, 247, 267, 275, 290, 305, 325, 348, 352, 378, 408, 447, 455, 477, 548, 639, 697, 757, 822, 862, 875, 905, 949], "ζ = 1": [55, 62, 91, 127, 128, 144, 158, 173, 180, 197, 210, 221, 229, 236, 239, 263, 282, 298, 302, 314, 329, 351, 367, 411, 445, 454, 487, 544, 591, 688, 781, 792, 854, 891, 905, 978]}, "(0, 0, ζ)": {"ζ = 0": [0, 0, 0, 53, 111, 140, 151, 155, 163, 183, 206, 214, 224, 247, 248, 278, 289, 304, 307, 342, 356, 373, 384, 399, 432, 451, 478, 555, 590, 701, 766, 778, 850, 882, 919, 957], "ζ = 1/4*": [28, 31, 57, 65, 110, 131, 149, 151, 170, 171, 202, 212, 234, 246, 255, 276, 286, 306, 310, 346, 354, 374, 376, 399, 433, 449, 475, 556, 590, 701, 767, 778, 850, 880, 923, 955], "ζ = 1/2": [32, 44, 69, 91, 108, 120, 140, 145, 159, 189, 200, 210, 240, 249, 261, 273, 281, 304, 312, 350, 354, 368, 376, 399, 434, 447, 472, 557, 591, 700, 767, 778, 851, 878, 927, 952]}}, "density_of_states": {"bin_width_cm-1": 50, "percent_of_modes": [1, 6, 11, 10, 12, 9, 9, 6, 7, 4, 0, 3, 2, 3, 1, 3, 2, 5, 4, 2]}, "mean_frequency_cm-1": 384, "mean_frequency_by_element_cm-1": {"Zr": 228, "As": 296, "O": 444}, "debye_temperature_of_the_mean_frequency_K": 736, "widest_gap_cm-1": 53, "branch_groups": [{"branches": 24, "range_cm-1": [0, 417], "kinetic_energy_percent": {"O": 57, "Zr": 24, "As": 20}}, {"branches": 3, "range_cm-1": [428, 487], "kinetic_energy_percent": {"O": 78, "As": 15}}, {"branches": 9, "range_cm-1": [540, 990], "kinetic_energy_percent": {"O": 90}}], "zero_point_energy_meV_per_atom": 71.3, "vibrational_free_energy_meV_per_atom": {"50 K": 71, "100 K": 70, "200 K": 60, "298 K": 43, "600 K": -43, "1000 K": -212}, "vibrational_entropy_J_per_K_mol_atoms": {"50 K": 1.4, "100 K": 5.1, "200 K": 13.1, "298 K": 19.7, "600 K": 34.3, "1000 K": 46.3}, "isochoric_heat_capacity_J_per_K_mol_atoms": {"50 K": 3.0, "100 K": 8.2, "200 K": 14.9, "298 K": 18.5, "600 K": 22.7, "1000 K": 24.1}, "isochoric_specific_heat_at_298_K_J_per_g_K": 0.482, "mean_on_site_force_constant_N_per_m": {"Zr": 369, "As": 613, "O": 255}, "rms_displacement_along_one_axis_at_298_K_Å": {"Zr": 0.072, "As": 0.074, "O": 0.105}, "rms_displacement_along_one_axis_at_0_K_Å": {"Zr": 0.034, "As": 0.036, "O": 0.062}, "rms_displacement_by_axis_at_298_K_Å": {"Zr": {"a": 0.07, "b": 0.065, "c": 0.078}, "As": {"a": 0.076, "b": 0.074, "c": 0.07}, "O": {"a": 0.1, "b": 0.107, "c": 0.101}}}, "structure": {"cell": {"a": 8.721, "b": 6.669, "c": 6.525, "beta": 109.68}, "sites": [["Zr", "2a", 0, 0, 0], ["Zr", "2a", 0.4659, 0, 0.1937], ["As", "2a", 0.5447, 0, 0.7677], ["As", "2a", 0.9133, 0, 0.4271], ["O", "2a", 0.0278, 0, 0.689], ["O", "2a", 0.238, 0, 0.1572], ["O", "2a", 0.7157, 0, 0.3925], ["O", "2a", 0.7508, 0, 0.8863], ["O", "4b", 0.4712, 0.3129, 0.2909], ["O", "4b", 0.4924, 0.1815, 0.9395]], "relaxed_in": "r²SCAN", "starting_structure": "a calculated one from the Open Quantum Materials Database"}, "ground_state": {"method": "r²SCAN", "program": "dft", "energy_above_hull_meV_per_atom": 45, "magnetic_order": "none"}, "notes_on_the_results": {"notes": ["For the interpolation, each force constant, apart from the dipoles' part, which is summed by Ewald's method, is shared among its pair's periodic images, with weights that fall as the seventh power of their distance, and the shares are then adjusted to meet Born and Huang's conditions of rotational invariance and zero stress. That leaves the modes at the superlattice's own wavevectors as they were calculated.", "Calculated apart, the lowest mode is 28 cm⁻¹ at q = (1/3, 0, 0), where the interpolation gives 27.", "The zone's boundary is listed only where a wave doubles the cell. The softest mode there has 71% of its kinetic energy on O, 18% on As and 11% on Zr. O moves furthest.", "The dispersion's lines are in the reciprocal axes of the conventional cell, and run from Γ up to the wave that doubles the primitive cell. A point with * is interpolated, which is least sure for the lowest branches, and can make a real mode imaginary, or an imaginary one real. At ζ = 0 the longitudinal modes have their shift for that direction."]}, "run_times": {"this_property": ["r²SCAN single point, 184 runs: from 11 s (12 atoms, 64 k-points) to 52 s (24 atoms, 32 k-points) on 4 vCPUs, summing to 78 min.", "r²SCAN single point, 22 runs (72 atoms, 12 k-points): 16 to 30 s each on 16 vCPUs (AMD EPYC), summing to 8.7 min.", "r²SCAN DFPT permittivity and Born charges with their ground state (12 atoms, 48 k-points, further k-points of its own for the field's response): 12 s on 16 vCPUs (AMD EPYC).", "phonopy, phonon spectrum and thermal properties from given force constants (12 atoms): 4 s on 4 vCPUs (AMD EPYC).", "phonopy, phonon spectrum and thermal properties from given force constants (12 atoms): 22 s on 1 vCPU (Intel Xeon).", "phonopy, phonon density of states from given force constants (12 atoms): 8 s on 1 vCPU (Intel Xeon).", "phonopy, phonon dispersion from given force constants (12 atoms): 1 s on 1 vCPU (Intel Xeon).", "Together these used 7.6 vCPU-hours."]}}